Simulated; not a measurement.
{"formula": "Na2NpPuS4", "space_group": "P2/m", "property": "a calculation that gave no result", "of": {"calculation": "the phonons' Boltzmann equation", "settings": {"functional": "r2SCAN", "temperature": 300, "grain": 100}}, "method": {"name": "the phonons' Boltzmann equation, for the crystal as relaxed in r²SCAN", "program": "dft"}, "notes": ["The remaining notes are on the crystal's structure and ground state.", "A partly filled 5f shell has several states in r²SCAN, and a calculation can end in one that is up to 0.1 eV per atom above the lowest, with another gap and another ranking of the magnetic orders.", "The ground state's moments on neptunium and plutonium are the spins alone, without the orbital moments that spin–orbit coupling brings. The real moments on neptunium and plutonium, and their order, may be quite different, or they may vanish.", "r²SCAN puts the filled 5f levels of neptunium and plutonium too high and the empty ones too low, so the real gap may be much wider than r²SCAN's.", "The ground state's two gaps alone don't show whether spin–orbit coupling has inverted the bands.", "With spin–orbit coupling a gap in r²SCAN is usually too narrow, unless the bands are inverted, so it needn't be nearer the real one than the gap without.", "r²SCAN can choose the wrong magnetic order, or give one to a crystal that really has none."], "caution": "The crystal's structure or ground state is in some doubt; see the notes after the results.", "structure": {"cell": {"a": 7.068, "b": 4.11, "c": 7.007, "beta": 109.7}, "sites": [["Na", "1a", 0, 0, 0], ["Na", "1e", 0.5, 0.5, 0], ["Np", "1f", 0, 0.5, 0.5], ["Pu", "1g", 0.5, 0, 0.5], ["S", "2m", 0.2445, 0, 0.7322], ["S", "2n", 0.2564, 0.5, 0.2683]], "relaxed_in": "r²SCAN", "starting_structure": "a calculated one from the Alexandria database"}, "ground_state": {"method": "r²SCAN", "program": "dft", "energy_above_hull_meV_per_atom": 0, "magnetic_order": "ferromagnetic", "kind_of_order_is_decided_in_this_method": false}, "notes_on_the_results": {"notes": ["The conductivity isn't settled, since in 1 of the first 2 pairs of displaced supercells the electrons settled with other magnetic moments than the crystal's at rest.", "The remaining notes are on the crystal's structure and ground state.", "The magnetic order is undecided, since the lowest states are too close to rank with confidence."]}, "run_times": {"this_calculation": ["Drawing of randomly displaced supercells: 1 s on 4 vCPUs (AMD EPYC).", "r²SCAN single point, with its SCF unconverged, 2 runs (40 atoms, 32 k-points, spin-polarised): 7.3 to 24 min each on 16 vCPUs.", "r²SCAN single point, 2 runs (40 atoms, 32 k-points, spin-polarised): 63 to 83 min each on 32 vCPUs (Intel Xeon).", "r²SCAN single point, 2 runs (24 atoms, 36 k-points, spin-polarised): 6.0 to 21 min each on 16 vCPUs.", "Together these used 94 vCPU-hours."]}}